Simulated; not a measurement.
{"material": "amorphous Sc₀.₉Al₀.₁O₁.₅ on Ge", "family": "amorphous insulators on silicon, germanium and other cubic channels", "design": {"channel": "Ge", "host": "Sc", "guest": "Al", "share": 0.1, "nitrogen": 0}, "what": "one cell of amorphous Sc₀.₉Al₀.₁O₁.₅", "formula": "Al4Sc38O63", "method": "Quenched from the melt with the learned potential PET-MAD, which also gave the vibrations, and relaxed with its cell in r²SCAN (our DFT code). The gap with vibrations is from one snapshot, so its difference from the gap at rest is noisy. A gap is at Γ. It passes over one filled level for every 20 anions, and up to as many empty ones that are spread over fewer than ten atoms. The number of empty levels that are passed over is 1 in r²SCAN, 0 in HSE06, and in dielectric-dependent PBE0 0 at rest and 0 in the snapshot. So those four gaps may not all end on the same level. With no empty level passed over in each, and the same filled ones, the gaps would be 4.16, 5.38, 6.05 and 5.94 eV. Our DFT code is version 0.2.0, and VASP is version 6.6.1, in our patched build r10. PET-MAD gives forces in two ways, as the gradient of its energy and by a quicker direct prediction, which needn't agree with it. This cell was quenched with the gradient, and the glasses in the method's own check against measurements with the direct forces. The optical permittivity is from r²SCAN in VASP.", "check_against_measurements": {"summary": "This method failed its check, against internal photoemission from one group on 12 channels and photoemission from seven groups on silicon. Between channels, a change in the insulator's conduction edge over the channel's valence edge was 0.68 eV off (root mean square), where 0.5 was allowed and predicting no change gives 0.70. A change of insulator was 0.69 eV off for electrons, against 0.64, and 0.87 for holes, against 0.92. Without silica, both were about twice as far off as predicting no change. Against internal photoemission, the conduction edges of insulators other than silica lay 0.5 eV too low on silicon, on average, and 0.5 eV too high on germanium. Barriers for holes were 0.7 eV too high on average, and Al₂O₃'s and HfO₂'s on silicon 0.9 to 2.3 eV too high. Nine of the alloy channels weren't compared, SiGe among them. The channel's gap, which the barrier for electrons subtracts, is unchecked, as are the density, the permittivity and the bonds.", "properties": {}}, "caveats": ["By our own rule, a cell is partly crystallised if its cations' strongest Bragg peak is over half a perfect crystal's. Glassy ones have 0.15 to 0.4 of it, and some lie between.", "The hybrid's gaps of these glasses can miss those of real films by about 2 eV either way. Silica's is 9.9 eV against a measured 8.9 (Afanas'ev and Stesmans, 2000)."], "quench_ps": 14.1, "partly_crystallised": false, "density_g_cm3": 3.7, "optical_permittivity_zz": 4.145, "gap_ev": {"r2scan": 4.318, "hse06": 5.376, "dielectric_dependent_pbe0": 6.052, "dielectric_dependent_pbe0_with_vibrations": 5.937}, "cations": {"Al": {"anions_around": 4.5, "median_bond_angstrom": 1.796}, "Sc": {"anions_around": 6.079, "median_bond_angstrom": 2.119}}, "largest_force_left_ev_angstrom": 0.024, "structure_from_learned_potential": {"lattice_angstrom": [[10.836, 0.0, 0.0], [0.0, 10.836, 0.0], [0.0, 0.0, 10.836]], "sites_fractional": [["O", 0.15, 0.8596, 0.0726], ["Al", 0.98, 0.2144, 0.1446], ["Sc", 0.5732, 0.7812, 0.6683], ["Sc", 0.4404, 0.5037, 0.0964], ["Sc", 0.1595, 0.6326, 0.5435], ["Sc", 0.9968, 0.4194, 0.5315], ["O", 0.1767, 0.1814, 0.9101], ["O", 0.9608, 0.6101, 0.5717], ["O", 0.819, 0.4351, 0.0411], ["O", 0.6622, 0.7252, 0.8514], ["O", 0.5054, 0.0648, 0.4436], ["O", 0.1363, 0.7271, 0.7344], ["Sc", 0.1107, 0.0102, 0.9827], ["Sc", 0.2209, 0.7059, 0.1365], ["O", 0.9371, 0.1084, 0.4611], ["Sc", 0.702, 0.5457, 0.9455], ["Al", 0.0428, 0.8712, 0.7595], ["Sc", 0.5564, 0.0401, 0.8494], ["Al", 0.4076, 0.0408, 0.0716], ["Sc", 0.7876, 0.1983, 0.3927], ["O", 0.5555, 0.5835, 0.3516], ["O", 0.0254, 0.9607, 0.6244], ["O", 0.5974, 0.3652, 0.5919], ["O", 0.9548, 0.9489, 0.8898], ["O", 0.2575, 0.0739, 0.1162], ["Sc", 0.5406, 0.5096, 0.7082], ["Sc", 0.763, 0.308, 0.6866], ["O", 0.8928, 0.6241, 0.9288], ["O", 0.5164, 0.0933, 0.1779], ["Sc", 0.4866, 0.7341, 0.9295], ["O", 0.5053, 0.5305, 0.8994], ["O", 0.6305, 0.3108, 0.3382], ["Sc", 0.6373, 0.9504, 0.1395], ["O", 0.8267, 0.3627, 0.4953], ["O", 0.2834, 0.0005, 0.6118], ["Sc", 0.8573, 0.0355, 0.6104], ["O", 0.7108, 0.9726, 0.9517], ["Sc", 0.2922, 0.1096, 0.7686], ["Sc", 0.2921, 0.5187, 0.8449], ["O", 0.5785, 0.3725, 0.0698], ["O", 0.4677, 0.8894, 0.7793], ["O", 0.3233, 0.6513, 0.9896], ["O", 0.3459, 0.323, 0.2214], ["Sc", 0.2973, 0.8277, 0.7022], ["Sc", 0.4676, 0.218, 0.3126], ["O", 0.7211, 0.893, 0.6033], ["O", 0.8524, 0.2583, 0.2291], ["O", 0.7018, 0.1505, 0.5642], ["O", 0.096, 0.3327, 0.155], ["Sc", 0.394, 0.6725, 0.3821], ["Sc", 0.8223, 0.729, 0.5741], ["O", 0.8076, 0.7753, 0.3881], ["O", 0.7974, 0.8223, 0.1321], ["O", 0.9519, 0.2177, 0.9824], ["Sc", 0.2125, 0.4279, 0.3151], ["Sc", 0.8898, 0.92, 0.2622], ["O", 0.5909, 0.6372, 0.0861], ["Sc", 0.1219, 0.1064, 0.5248], ["Sc", 0.9901, 0.4923, 0.0389], ["O", 0.741, 0.0273, 0.301], ["O", 0.6715, 0.1943, 0.8505], ["O", 0.1014, 0.464, 0.8942], ["Sc", 0.674, 0.6883, 0.2476], ["O", 0.2714, 0.7717, 0.5201], ["O", 0.3054, 0.8218, 0.2814], ["O", 0.1579, 0.4908, 0.664], ["O", 0.0566, 0.6126, 0.1541], ["O", 0.3407, 0.3914, 0.9781], ["O", 0.6683, 0.6196, 0.5969], ["O", 0.4058, 0.2678, 0.484], ["Sc", 0.1672, 0.9473, 0.2418], ["Sc", 0.0481, 0.2852, 0.813], ["Sc", 0.8223, 0.8056, 0.922], ["Sc", 0.2494, 0.2627, 0.0681], ["O", 0.1931, 0.9447, 0.8241], ["O", 0.5765, 0.8412, 0.2728], ["O", 0.9026, 0.7727, 0.7444], ["O", 0.0074, 0.053, 0.1691], ["O", 0.3906, 0.3968, 0.7375], ["O", 0.9304, 0.4055, 0.717], ["O", 0.0377, 0.822, 0.3092], ["O", 0.6785, 0.4267, 0.8058], ["O", 0.3055, 0.5223, 0.4677], ["Sc", 0.9573, 0.6505, 0.3077], ["Sc", 0.2825, 0.364, 0.5821], ["Al", 0.5329, 0.1948, 0.5659], ["Sc", 0.5213, 0.3202, 0.9001], ["O", 0.2197, 0.0523, 0.3817], ["O", 0.4821, 0.9053, 0.024], ["O", 0.4737, 0.1438, 0.7092], ["O", 0.3189, 0.5723, 0.23], ["O", 0.1721, 0.2215, 0.6754], ["O", 0.425, 0.1408, 0.9405], ["Sc", 0.8295, 0.1099, 0.9035], ["Sc", 0.6342, 0.9281, 0.4279], ["O", 0.4177, 0.6675, 0.7308], ["O", 0.792, 0.5376, 0.2883], ["Sc", 0.6678, 0.4694, 0.4497], ["Sc", 0.352, 0.941, 0.4519], ["Sc", 0.9965, 0.5877, 0.7664], ["Sc", 0.7265, 0.3849, 0.1852], ["O", 0.1374, 0.3132, 0.4556], ["O", 0.498, 0.8169, 0.5039], ["O", 0.0742, 0.5389, 0.391], ["O", 0.8967, 0.1662, 0.7392]]}, "structure_after_r2scan": {"lattice_angstrom": [[10.84, -0.146, -0.009], [-0.146, 10.68, -0.121], [-0.009, -0.121, 10.95]], "sites_fractional": [["O", 0.1467, 0.8527, 0.0725], ["Al", 0.9791, 0.2182, 0.143], ["Sc", 0.574, 0.7802, 0.6656], ["Sc", 0.4413, 0.5042, 0.0987], ["Sc", 0.1599, 0.6313, 0.5419], ["Sc", 0.9967, 0.4174, 0.5304], ["O", 0.1715, 0.1813, 0.9121], ["O", 0.9602, 0.6105, 0.5668], ["O", 0.8124, 0.4538, 0.0547], ["O", 0.6634, 0.7255, 0.8521], ["O", 0.507, 0.0624, 0.4444], ["O", 0.1346, 0.7299, 0.7272], ["Sc", 0.1158, 0.0036, 0.9829], ["Sc", 0.2211, 0.7016, 0.1361], ["O", 0.9371, 0.1099, 0.4605], ["Sc", 0.7005, 0.5501, 0.9484], ["Al", 0.0428, 0.8746, 0.7551], ["Sc", 0.5585, 0.0407, 0.8529], ["Al", 0.4103, 0.041, 0.072], ["Sc", 0.7874, 0.1987, 0.3927], ["O", 0.5535, 0.5778, 0.3474], ["O", 0.0238, 0.9617, 0.6221], ["O", 0.5977, 0.3628, 0.5937], ["O", 0.9573, 0.9538, 0.8868], ["O", 0.2599, 0.0699, 0.1143], ["Sc", 0.5418, 0.5075, 0.7099], ["Sc", 0.7628, 0.3086, 0.6887], ["O", 0.8964, 0.6258, 0.9249], ["O", 0.5176, 0.0924, 0.1807], ["Sc", 0.4871, 0.7339, 0.9262], ["O", 0.5051, 0.5294, 0.8991], ["O", 0.6297, 0.3072, 0.3408], ["Sc", 0.6362, 0.9478, 0.1418], ["O", 0.8246, 0.3634, 0.4969], ["O", 0.2857, 0.0023, 0.6125], ["Sc", 0.8575, 0.0386, 0.6096], ["O", 0.7137, 0.9757, 0.9556], ["Sc", 0.2922, 0.115, 0.7682], ["Sc", 0.2942, 0.5175, 0.8466], ["O", 0.5769, 0.3723, 0.0686], ["O", 0.4709, 0.8881, 0.7787], ["O", 0.325, 0.6504, 0.9906], ["O", 0.3486, 0.321, 0.2233], ["Sc", 0.2991, 0.8298, 0.7005], ["Sc", 0.4635, 0.2144, 0.3174], ["O", 0.722, 0.8923, 0.6051], ["O", 0.8518, 0.2587, 0.2283], ["O", 0.7024, 0.148, 0.5639], ["O", 0.1021, 0.3313, 0.1597], ["Sc", 0.3956, 0.67, 0.38], ["Sc", 0.824, 0.7303, 0.572], ["O", 0.8049, 0.7804, 0.3881], ["O", 0.7952, 0.8203, 0.1311], ["O", 0.9458, 0.243, 0.9843], ["Sc", 0.2106, 0.4222, 0.3133], ["Sc", 0.8893, 0.9213, 0.2605], ["O", 0.589, 0.6398, 0.0861], ["Sc", 0.1224, 0.1073, 0.5226], ["Sc", 0.9868, 0.492, 0.0321], ["O", 0.7402, 0.0261, 0.3001], ["O", 0.6755, 0.1954, 0.8515], ["O", 0.1043, 0.4684, 0.8901], ["Sc", 0.6751, 0.6861, 0.2477], ["O", 0.2737, 0.7719, 0.5193], ["O", 0.3027, 0.822, 0.2809], ["O", 0.1551, 0.4895, 0.6593], ["O", 0.0538, 0.6077, 0.1559], ["O", 0.341, 0.39, 0.9784], ["O", 0.6671, 0.6194, 0.5958], ["O", 0.4043, 0.263, 0.4883], ["Sc", 0.1682, 0.9463, 0.2407], ["Sc", 0.0503, 0.288, 0.8117], ["Sc", 0.8242, 0.8088, 0.9211], ["Sc", 0.2518, 0.2604, 0.0697], ["O", 0.1954, 0.945, 0.822], ["O", 0.5739, 0.8366, 0.2741], ["O", 0.9019, 0.7724, 0.7428], ["O", 0.006, 0.0549, 0.1599], ["O", 0.3881, 0.3934, 0.7373], ["O", 0.9305, 0.4071, 0.7155], ["O", 0.0349, 0.8242, 0.3085], ["O", 0.6788, 0.4281, 0.8073], ["O", 0.3061, 0.5213, 0.4662], ["Sc", 0.9578, 0.6461, 0.3089], ["Sc", 0.282, 0.3655, 0.5798], ["Al", 0.5322, 0.193, 0.5688], ["Sc", 0.5197, 0.3201, 0.8989], ["O", 0.2235, 0.053, 0.3819], ["O", 0.4833, 0.9052, 0.0224], ["O", 0.4773, 0.1467, 0.7147], ["O", 0.3165, 0.5697, 0.229], ["O", 0.1711, 0.2221, 0.6764], ["O", 0.4252, 0.1403, 0.9429], ["Sc", 0.8319, 0.1162, 0.9062], ["Sc", 0.6362, 0.9257, 0.4285], ["O", 0.417, 0.6634, 0.7322], ["O", 0.7889, 0.5364, 0.2989], ["Sc", 0.6668, 0.4692, 0.4502], ["Sc", 0.3515, 0.9403, 0.452], ["Sc", 0.9962, 0.5899, 0.7633], ["Sc", 0.7222, 0.3811, 0.1876], ["O", 0.1367, 0.3082, 0.4559], ["O", 0.4989, 0.8138, 0.5039], ["O", 0.0751, 0.535, 0.3898], ["O", 0.8969, 0.1681, 0.7418]]}, "run_times": ["r²SCAN and HSE06 on the channel's crystal in our DFT code (8 atoms): 44 s on 16 vCPUs (Intel Xeon).", "melt and quench of the insulator on the channel with PET-MAD, 10 runs (234 atoms): 548 to 1,696 s each on 16 vCPUs (AMD EPYC, Intel Xeon).", "r²SCAN relaxation of the stack in our DFT code, 10 runs (234 atoms): 271 to 875 s each on 16 vCPUs (AMD EPYC, Intel Xeon).", "melt, quench and vibrations of the glass with PET-MAD, on its energy's gradient, 6 runs (105 atoms): 2,249 to 2,988 s each on 4 vCPUs (Intel Xeon).", "r²SCAN relaxation of the glass in our DFT code, 6 runs (105 atoms): 82 to 464 s each on 16 vCPUs (AMD EPYC, Intel Xeon).", "levels of the glass in our DFT code, once with HSE06 and twice with dielectric-dependent PBE0, 6 runs (105 atoms): 220 to 344 s each on 16 vCPUs (AMD EPYC)."]}